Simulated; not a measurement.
{"formula": "YCuSn3", "space_group": "Pbcm", "property": "Mössbauer parameters", "of": {"nucleus": "119Sn"}, "method": {"name": "r²SCAN", "program": "dft", "known_error": "In our tests its isomer shifts missed 27 measured ones by 0.12 mm/s on average, and its splittings were typically a quarter off, and too large for tin(II)."}, "notes": ["The parameters are for atoms at rest. Velocities are for the γ ray of 23.87 keV. The splitting has the sign of eQVzz, for the excited level's tabulated quadrupole moment Q of −132 mb (Stone, IAEA, INDC(NDS)-0833, 2021). A site's number counts its element's sites in the structure's order.", "The isomer shift is against CaSnO₃ or SnO₂, from the density at the nucleus by a straight line that is fitted to the measured shifts of 27 sites. How well it ranks similar crystals hasn't been tested.", "Spin–orbit coupling is left out, which can move the gradients at and beside Sn. In our tests it moved some heavy elements' by next to nothing, and Bi's in Bi₂Se₃ by over half.", "The remaining notes are on the crystal's structure and ground state.", "r²SCAN puts grey tin, the reference for Sn, about 0.1 eV per atom too far below white tin, the metal (against the real difference in Mehl et al., arXiv:2010.07168). So a metal's formation energy can be about 0.1 eV too high for each Sn atom, as our fit to measured intermetallics also finds, with a wide scatter. That changes its energy above the hull only where elemental Sn is a competing phase."], "values": {"sites": {"Sn1": {"isomer_shift_mm_per_s": 2.13, "quadrupole_splitting_mm_per_s": 1.42, "Vzz_1e21_V_per_m2": -17.2, "asymmetry": 0.08, "Vzz_axis": "along a"}, "Sn2": {"isomer_shift_mm_per_s": 2.18, "quadrupole_splitting_mm_per_s": -2.13, "Vzz_1e21_V_per_m2": 25.6, "asymmetry": 0.09, "Vzz_axis": "at 66° to its shortest bond (to Cu)"}, "Sn3": {"isomer_shift_mm_per_s": 2.38, "quadrupole_splitting_mm_per_s": 1.46, "Vzz_1e21_V_per_m2": -17.6, "asymmetry": 0.02, "Vzz_axis": "at 34° to its shortest bond (to Cu)"}}, "mean_isomer_shift_mm_per_s": 2.23}, "structure": {"cell": {"a": 12.486, "b": 6.146, "c": 6.05}, "sites": [["Y", "4d", 0.1984, 0.0048, 0.25], ["Cu", "4c", 0.3855, 0.25, 0], ["Sn", "4c", 0.0012, 0.25, 0], ["Sn", "4d", 0.2684, 0.5177, 0.25], ["Sn", "4d", 0.4471, 0.8997, 0.25]], "relaxed_in": "r²SCAN", "starting_structure": "a calculated one from the Alexandria database"}, "ground_state": {"method": "r²SCAN", "program": "dft", "energy_above_hull_meV_per_atom": 79, "magnetic_order": "none"}, "notes_on_the_results": {"notes": ["By Löwdin's projections, Sn1's valence shell holds 1.42 s and 2.70 p electrons, of which the p orbital along the axis of Vzz holds 1.08 electrons, and the two across it 0.81 each on average; Sn2's valence shell holds 1.49 s and 2.87 p electrons, of which the p orbital along the axis of Vzz holds 0.75 electrons, and the two across it 1.06 each on average; Sn3's valence shell holds 1.60 s and 2.66 p electrons, of which the p orbital along the axis of Vzz holds 1.05 electrons, and the two across it 0.80 each on average. These counts move charge from anions to cations, so they compare only between sites with like neighbours, and to about 0.03 electron. In our tests such counts followed large changes of a gradient, but not always those of about 10%. In a few test crystals an s electron was worth about +3.6 mm/s of shift, and a p electron −0.4."]}, "run_times": {"this_property": ["r²SCAN single point with electric field gradients, 2 runs (20 atoms): 46 s (196 k-points) and 71 s (432 k-points) on 16 vCPUs (Intel Xeon).", "r²SCAN single point (20 atoms, 196 k-points): 67 s on 16 vCPUs (Intel Xeon).", "Together these used 49 vCPU-minutes."]}}